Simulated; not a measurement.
{"formula": "BaPd2PtAs2", "space_group": "I4/mmm", "property": "Bader charges", "method": {"name": "r²SCAN, with Bader's analysis of the density", "program": "our DFT code", "known_error": "In our tests on over 100 crystals, our DFT code's and VASP's mean charges of an element differed by 0.01 e in the median, and by about 0.3 e at most, in perchlorates, where our DFT code's match a calculation with all the electrons."}, "notes": ["A Bader charge is not an oxidation state: in a salt it's usually smaller, and in an alloy it also counts how the atoms share the space.", "Our own script averages the atoms' charges, and gives any maximum of the density on a bond between two like atoms of a non-metal or metalloid to those atoms.", "Electrons between the atoms, as in an electride, count as an atom's unless the density has a maximum there.", "The values leave out spin–orbit coupling."], "values": {"mean_charges_e": {"Ba": 1.43, "Pd": -0.2, "Pt": -0.93, "As": -0.05}, "mean_basin_volumes_Å3": {"Ba": 27.7, "Pd": 21.5, "Pt": 29.9, "As": 19.6}}, "structure": {"cell": {"a": 4.622, "c": 13.083}, "sites": [["Ba", "2a", 0, 0, 0], ["Pd", "4d", 0, 0.5, 0.25], ["Pt", "2b", 0, 0, 0.5], ["As", "4e", 0, 0, 0.3203]], "relaxed_in": "r²SCAN", "starting_structure": "a calculated one from the Alexandria database"}, "ground_state": {"method": "r²SCAN", "program": "our DFT code", "energy_above_hull_meV_per_atom": 84, "magnetic_order": "none"}, "run_times": {"this_property": ["Our DFT code, r²SCAN single point with Bader charges (6 atoms, 800 k-points): 18 s on 4 vCPUs (AMD EPYC)."]}}